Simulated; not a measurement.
{"formula": "Y12Ni6Pd", "space_group": "Im-3", "property": "orbital make-up of the electronic states", "method": {"name": "r²SCAN, with Löwdin's projections of the states", "program": "our DFT code", "known_error": "In our tests on 61 crystals, our DFT code and VASP agreed within 0.05 eV on a centre and 1 point on a share nine times in ten, but another choice of orbitals often changes a share by 10 to 60% of itself, and typically moves a centre by 0.1 eV, or by 0.3 for an early metal's d and 0.7 for a metal's p."}, "notes": ["Our DFT code projects the states on free atoms' orbitals, made orthogonal by Löwdin's method, and our own script averages over energy, so counts and shares are approximate.", "A shell's centre is the mean energy of the middle 80% of its filled states, over all its element's atoms, and its marks are the means around their 10% and 90% points. Its count includes its share of the bonds, so a formally empty shell has one too.", "Energies are from the Fermi level, and states are counted down to −12 eV, or −17 for Y 4d. A shell may have gaps between its marks, so its centre is a mean and needn't be a level. Weight in a distant band can pull a mark far out, and the centre too.", "Densities of states are of both spins, and are converged to about 5%, except beside narrow peaks and in dips. Those at the Fermi level are averaged over about 0.1 eV, so beside a steep edge they take in its tail.", "The rest of the states lies in shells that aren't named, such as most elements' outer s, or in no orbital, as between the atoms. Most metals' empty p shells aren't projected on, so their neighbours' counts and shares take in part of that weight.", "The d shell of Y is wide enough to take in part of the neighbours' states, so its weight in the filled states and at the Fermi level can be too high."], "caution": "The crystal's structure or ground state is in some doubt; see the notes after the results.", "values": {"filled_shells": {"Y 4d": {"electrons_per_atom": 2.1, "centre_eV": -1.54, "lower_mark_eV": -3.1, "upper_mark_eV": -0.2}, "Ni 3d": {"electrons_per_atom": 8.9, "centre_eV": -2.01, "lower_mark_eV": -2.8, "upper_mark_eV": -1.2}, "Pd 4d": {"electrons_per_atom": 9.4, "centre_eV": -2.66, "lower_mark_eV": -3.0, "upper_mark_eV": -2.0}}, "states_at_the_fermi_level_per_eV_per_atom": 0.99, "mean_states_per_eV_per_atom_in_ranges_from_the_fermi_level": {"−1.5 to 0 eV": 0.92, "−0.3 to 0 eV": 1.08, "0 to 0.3 eV": 0.82, "0 to 1.5 eV": 0.96}, "shares_at_the_fermi_level_percent": {"Y 4d": 66, "Ni 3d": 15, "the rest": 19}, "states_at_the_fermi_level_per_eV_per_atom_of_its_element": {"Y 4d": 1.03, "Ni 3d": 0.47, "Pd 4d": 0.083}}, "structure": {"cell": {"a": 9.64}, "sites": [["Y", "24g", 0, 0.1865, 0.3008], ["Ni", "12e", 0.1227, 0, 0.5], ["Pd", "2a", 0, 0, 0]], "relaxed_in": "r²SCAN", "starting_structure": "a calculated one from the Alexandria database"}, "ground_state": {"method": "r²SCAN", "program": "our DFT code", "energy_above_hull_meV_per_atom": 39, "magnetic_order": "ferromagnetic", "kind_of_order_is_decided_in_this_method": false}, "notes_on_the_results": {"notes": ["Within 1.5 eV of the Fermi level the density of states, per eV and atom and averaged over about 0.1 eV, is highest (1.99) at the lower end of that range. Within 1.5 eV of the Fermi level it is lowest (0.60) at +0.45 eV.", "The remaining notes are on the crystal's structure and ground state.", "The magnetic order is undecided, since the lowest states are too close to rank with confidence. DFT often gives a metal weak moments that the real one lacks, so this one's may not be real."]}, "run_times": {"this_property": ["Our DFT code, r²SCAN single point with density of states, 2 runs (19 atoms, 10×10×10 k-mesh for the density of states, spin-polarised): 2.3 min (8×8×8 k-mesh) and 2.4 min (5×5×5 k-mesh) on 16 vCPUs."]}}